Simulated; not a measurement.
{"formula": "CoRuIr", "space_group": "Cmcm", "property": "plasma frequency and Fermi velocity", "method": {"name": "r²SCAN", "program": "The DFT code and BoltzTraP2 26.3.1", "known_error": "In our tests on 28 metals, its plasma frequencies missed the measured ones by 13% in the median and were mostly too high, most of all in the magnets Fe and FeSn, at 1.7 and 2.6 times the measured."}, "notes": ["BoltzTraP2 interpolated the bands from 4160 irreducible k-points. The sums over the Fermi surface are at 300 K, without spin–orbit coupling. The plasma frequency is Drude's, unscreened. All electrons are taken to have one mean free path λ, which isn't calculated. Correlations that make electrons heavier are left out.", "These are the figures of the magnetic order that is given, and can change much with that order.", "The remaining notes are on the crystal's structure and ground state.", "r²SCAN puts the magnetic metals Cr, Fe and Co too low in energy beside many of their compounds, so one that has been made can seem unstable, most of all where that element is among its competing phases.", "r²SCAN can give a metal moments that are too large, or that the real one lacks, and can choose the wrong order."], "values": {"plasma_frequency_eV": 4.36, "rms_fermi_velocity_1e5_m_per_s": 2.98, "resistivity_times_mean_free_path_1e-16_ohm_m2": 8.74, "lowest_plasma_frequency_eV": 2.78, "highest_plasma_frequency_eV": 5.13, "resistivity_times_mean_free_path_along_best_axis_1e-16_ohm_m2": 6.59, "resistivity_times_mean_free_path_along_worst_axis_1e-16_ohm_m2": 19.9}, "structure": {"cell": {"a": 2.677, "b": 13.66, "c": 4.261}, "sites": [["Co", "4c", 0, 0.2232, 0.25], ["Ru", "4c", 0, 0.5587, 0.25], ["Ir", "4c", 0, 0.8846, 0.25]], "relaxed_in": "r²SCAN", "starting_structure": "a calculated one from the Alexandria database"}, "ground_state": {"method": "r²SCAN", "program": "dft", "energy_above_hull_meV_per_atom": 86, "magnetic_order": "antiferromagnetic"}, "notes_on_the_results": {"notes": ["The plasma frequency is 5.13 eV along a, 4.79 along c and 2.78 along b, with a root mean square of 4.36. On their own k-mesh, these sums have 1.06 states per eV and atom at the Fermi level.", "The resistivity times λ is 6.59 × 10⁻¹⁶ Ω m² along a, 7.07 along c and 19.9 along b, with a harmonic mean of 8.74."]}, "run_times": {"this_property": ["r²SCAN single point with band energies, 23 runs (12 atoms, 560 k-points, spin-polarised): from 23 s (bands at 378 k-points) to 99 s (bands at 320 k-points) on 16 vCPUs, summing to 19 min.", "BoltzTraP2, band interpolation and Boltzmann transport, 4 runs (12 atoms): from 9 s (32 bands, 100 irreducible k-points) to 27 s (34 bands, 1,556 irreducible k-points) on 4 vCPUs (AMD EPYC), summing to 57 s.", "BoltzTraP2, band interpolation and Boltzmann transport (12 atoms, 34 bands, 4,160 irreducible k-points): 82 s on 32 vCPUs (Intel Xeon).", "Together these used 5.9 vCPU-hours."]}}